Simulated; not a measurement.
{"film": "amorphous In–Ga–Zn oxide (In:Ga:Zn = 1:4:1)", "defect": "one added H", "method": "Plane-wave PAW DFT in VASP 6.6.1, with the potentials In_d, Ga_d_GW, Zn, O and H, at 450 eV, in a periodic amorphous cell of about 72 metal atoms, made self-consistent at the one k-point (¼, ¼, ¼). Each run begins with a rough one in PBEsol, which in a charged cell gives a BRMIX warning, as it starts from neutral atoms. Every run is a single point at a structure that r²SCAN relaxed in our DFT code, in a cell that a learned potential had quenched. A defect's structure is a minimum from a search about one site. It needn't be the lowest there, nor its charge the stable one. The cell has one defect for about 100 O, and a uniform background cancels any charge. Its O are matched to the perfect film's by the least movement, which also names any vacant site, and a distance from the defect is from the nearest of that site and its H. r²SCAN and LAK are meta-GGAs, and HSE06 is a screened hybrid. A quadrupole coupling, as NMR sees it, is C_Q = eQV_zz/h, where V_zz is the largest principal value in size of the electric field gradient at the nucleus, with the atoms at rest and no spin. η is that tensor's asymmetry, from 0 to 1, and near 1 the sign of C_Q means little. Q is 2.85783 for ²H, −25.58 for ¹⁷O, 772 for ¹¹⁵In, 107 for ⁷¹Ga and 122 for ⁶⁷Zn, in mb (Pyykkö, Mol. Phys. 116, 1328, 2018), the last good to 8%. The cores are frozen, so their polarisation is left out. The atoms described are any H, any hydroxyl's O, the nearest metal to any H on metal and, where electrons are trapped, the nearby metal or pair of metals whose spheres gain most s electrons in r²SCAN. Beside an H, those must also match the metals that hold the electrons in our DFT code. If that leaves no O or no metal, the most changed one is added, which is that within 4 Å whose 1s level the defect moves most, up or down. In, Ga and Zn count as bonded to O within 2.65, 2.35 and 2.5 Å, and to H within 2.45, 2.2 and 2.25, and H to O within 1.3.", "film's_making": "The film is modelled by 8 cubic, periodic and stoichiometric cells of 174 atoms, with no surface and no hydrogen of their own. A learned potential cooled each from a melt, at 10 K/ps from 1,900 to 700 K, at no pressure. r²SCAN relaxed the cells to zero pressure, though a cube keeps a shear stress of about 1 GPa, and aged them: it put a vacancy (neutral, and +2) or a proton at each O, or a hydride beside each metal atom, relaxed, undid that and relaxed again, and kept any form that was over 0.04 eV lower with no O–O or metal–metal bond. A wider search can still find lower ones. A sputtered or ALD film isn't made so, and its structure may differ.", "known_errors": "Against PySCF's r²SCAN with all electrons in 11 small molecules, the gradients at In, Ga and Zn were on average 10 to 12% too small with the usual potentials, and 2 to 4% with semicore ones, which free the next s and p shells. With either they were about 4% too small at O, and 3% too large at H. In four cells of amorphous InGaZnO₄, semicore potentials raised In's by 10%, Ga's by 9% and Zn's by 4%. No value here is corrected for that. In five defects' cells with the usual potentials, a cutoff of 600 eV or four k-points moved an element's in r²SCAN by under 1% on average. No larger cell was tried, and no second code has repeated a film.", "lab_check": "Against seven measured couplings of Zn, Ga and O in crystalline oxides and hydroxides, r²SCAN's median miss was 20%, which misses our bar of 15%, LAK's 20% and HSE06's 18%. r²SCAN's were 20 to 26% too small at three Ga, 43% at the one Zn, and up to 17% too large at three O. With semicore potentials, which we tried afterwards, its median miss was 18%. We found none at In or H, or in a film.", "series": "Quadrupole couplings: added H atoms in amorphous In–Ga–Zn oxide (In:Ga:Zn = 1:4:1)", "cell": {"name": "cell 5, site 133", "atoms_with_no_defect": "In12 Ga48 Zn12 O102", "side_Å": 12.86, "film's_density_g/cm³": 5.53}, "charge": "−1", "hydrogen_is": "a hydroxyl", "atoms_within_4_Å_of_the_defect_or_described_below,_by_their_numbers_in_this_cell,_xyz_in_Å": "H 174: 0.00 0.00 0.00; O 122: 0.36 0.82 0.41; O 135: -0.76 -1.34 -0.95; Ga 29: -0.06 1.08 2.25; Ga 12: 0.52 2.35 -0.84; O 100: -2.43 -0.02 1.18; O 166: 1.45 -2.28 0.26; Ga 56: -2.52 -0.94 -0.42; O 106: 1.63 -0.46 -2.33; Ga 48: -0.38 -2.84 0.31; Zn 60: 1.54 -1.40 2.01; In 11: -0.38 -0.37 -2.86; O 160: -0.12 -0.61 2.91; O 83: -2.63 0.82 -1.15; O 93: -0.11 1.76 -2.66; O 82: -1.19 2.98 -0.20; Ga 18: -2.61 1.83 0.48; Ga 14: 2.00 -2.04 -1.53; O 172: 3.42 0.04 -0.16; O 133: 2.33 0.31 2.52; O 78: -1.66 2.17 2.19; In 1: 2.81 1.23 -1.82; O 141: -2.31 -2.86 0.52; O 91: 1.20 3.52 0.44", "about_this_form": ["Its H is bonded as at charge +1, and metals nearby trap the two further electrons. Except in Ga-rich films with no In, such forms nearly always lie over their site's form at +1 in HSE06, even with the Fermi level at the conduction edge.", "The film doesn't go back once this defect is undone, so its changes include a lasting rearrangement."], "nuclei": [{"nucleus": "²H of atom 174", "is": "a hydroxyl's H", "neighbours_(and_how_many_O_each_metal_has)": "nearest O at 0.988 and 1.81 Å; its O has Ga at 1.91 Å (4 O), Ga at 1.98 Å (4 O)", "C_Q_MHz": {"r²SCAN": 0.221, "LAK": 0.22, "HSE06": 0.222}, "η": {"r²SCAN": 0.12, "LAK": 0.12, "HSE06": 0.12}}, {"nucleus": "¹⁷O of atom 122", "is": "a hydroxyl's O", "neighbours_(and_how_many_O_each_metal_has)": "Ga at 1.91 Å (4 O), Ga at 1.98 Å (4 O); H at 0.988 Å", "from_the_defect_Å": 0.99, "in_the_perfect_film": "Ga at 1.86 Å (4 O), Ga at 1.88 Å (5 O), Zn at 1.89 Å (5 O)", "moved_from_there_Å": 0.07, "in_the_perfect_film_in_r²SCAN": {"C_Q_MHz": 4.96, "η": 0.8}, "C_Q_MHz": {"r²SCAN": 7.16, "LAK": 7.03, "HSE06": 7.27}, "η": {"r²SCAN": 0.53, "LAK": 0.62, "HSE06": 0.52}}, {"nucleus": "¹¹⁵In of atom 1", "is": "a metal with a share of the trapped electrons", "neighbours": "O at 2.12, 2.14 and 2.15 Å; nearest metal Ga at 2.72 Å", "from_the_defect_Å": 3.57, "in_the_perfect_film": "O at 2.08, 2.08, 2.14, 2.27 and 2.27 Å; nearest metal Ga at 2.97 Å", "moved_from_there_Å": 0.46, "s_electrons_gained_in_r²SCAN": 0.24, "in_the_perfect_film_in_r²SCAN": {"C_Q_MHz": -162, "η": 0.96}, "C_Q_MHz": {"r²SCAN": -322, "LAK": -335, "HSE06": -343}, "η": {"r²SCAN": 0.35, "LAK": 0.33, "HSE06": 0.33}}], "other_atoms_within_4_Å": {"columns": "the atom (and its neighbours), its distance from the defect in Å, C_Q in MHz in the perfect film in r²SCAN, the same here in r²SCAN, LAK and HSE06, and η here in r²SCAN", "rows": ["O 135 (InGa2) 1.81 5.83 4.23 3.97 4.43 0.74", "Ga 29 (4 O, was 5 O) 2.50 -13.1 -21.5 -21.7 -22.4 0.59", "Ga 12 (4 O) 2.55 17.6 18.8 19.8 19.4 0.59", "O 100 (Ga3) 2.70 4.06 4.14 3.91 4.28 0.53", "O 166 (Ga2Zn, was Ga2Zn2) 2.71 -2.01 5.71 5.38 5.85 0.82", "Ga 56 (5 O) 2.72 13.7 -13.5 -13.8 -14.2 0.84", "O 106 (In2Ga, was In2GaZn) 2.88 3.62 4.91 4.52 5.14 0.34", "Ga 48 (5 O) 2.88 -13.7 14.9 15.0 15.4 0.88", "Zn 60 (4 O, was 5 O) 2.89 -27.0 -16.7 -17.0 -17.3 0.68", "In 11 (5 O) 2.91 -189 -239 -237 -252 0.32", "O 160 (Ga2Zn, was Ga3) 2.97 -6.03 6.83 6.56 6.94 0.50", "O 83 (InGa2) 2.99 3.23 4.28 3.94 4.50 0.52", "O 93 (InGa2) 3.19 4.40 5.33 5.07 5.55 0.60", "O 82 (InGa3) 3.22 2.86 3.44 3.32 3.53 0.85", "Ga 18 (5 O) 3.22 -5.2 10.7 10.8 11.1 0.55", "Ga 14 (4 O) 3.24 -12.8 19.8 19.9 20.5 0.59", "O 172 (InGa2, was InGa2Zn) 3.42 -1.73 4.34 4.04 4.51 0.64", "O 133 (Ga2Zn, was Ga3Zn) 3.45 3.92 4.17 3.97 4.28 0.31", "O 78 (InGa3) 3.50 3.47 3.57 3.48 3.55 0.58", "O 141 (InGa3) 3.72 1.53 1.90 1.77 2.03 0.22", "O 91 (In2Ga) 3.74 6.94 6.17 5.74 6.36 0.30"]}, "run_times": ["r²SCAN ground state, with core levels and field gradients, in VASP, 2 runs (174 to 175 atoms): 490 to 650 s each on 16 vCPUs (Intel Xeon).", "LAK ground state, with core levels and field gradients, in VASP (175 atoms): 816 s on 16 vCPUs (AMD EPYC).", "HSE06 ground state, with core levels and field gradients, in VASP (175 atoms): 2,626 s on 16 vCPUs (Intel Xeon)."]}